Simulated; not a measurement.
{"formula": "ScSe", "space_group": "Fm-3m", "property": "dilute substitutional solute", "of": {"solute": "Mg"}, "method": {"name": "r²SCAN supercell, relaxed in a fixed cell and corrected for its strain", "program": "dft", "known_error": "In pure non-magnetic metals, plain r²SCAN missed 22 measured heats of solution by 0.13 eV on average and up to 0.5, 32 changes of volume by 0.6 Å³ and up to 3.8, with transition metals' the worst, and 18 bindings with a vacancy by 0.07 eV and up to 0.2, and all three heats at saturation were 0.3 to 0.7 eV too high; no compound was checked."}, "notes": ["One atom of Mg took the place of one of Sc or Se in a supercell of 54 atoms that repeats every 11.6 Å, and the atoms were relaxed in the fixed cell. Each of two unlike sites was calculated.", "The remaining notes are on the crystal's structure and ground state.", "A real form can lie above another if it is made at high pressure or temperature. DFT can also misrank two forms, as r²SCAN puts rutile above anatase, and hcp Co above bcc."], "caution": "The crystal's structure or ground state is in some doubt; see the notes after the results.", "values": {"replaces": "Sc", "heat_of_solution_from_its_element_eV": 0.6, "chemical_potential_of_the_replaced_atom_for_that_heat_from_its_element_eV": -0.27, "heat_of_solution_at_saturation_eV": 0.6, "change_of_volume_Å3_per_solute_atom": 1.0, "strongest_binding_with_a_neighbouring_vacancy_eV": -0.02, "that_vacancy_is_of": "Sc"}, "structure": {"cell": {"a": 5.46}, "sites": [["Sc", "4a", 0, 0, 0], ["Se", "4b", 0.5, 0.5, 0.5]], "relaxed_in": "r²SCAN", "starting_structure": "a measured one from the Crystallography Open Database"}, "ground_state": {"method": "r²SCAN", "program": "dft", "energy_above_hull_meV_per_atom": 33, "magnetic_order": "none"}, "notes_on_the_results": {"notes": ["Its heat of solution on Sc is 0.60 eV, counted from hcp Mg (space group P6_3/mmc). That is for the growth of the host that favours the solute most, with a chemical potential, counted from the element at 0 K, of −0.27 eV for Sc, in equilibrium with solid Sc₅Se₆ from Alexandria. The heat would be 1.30 eV on Se, in the growth that favours each. So those differences needn't be site preferences. The Mg prefers the site of Sc to that of Se by 0.94 eV where the host is grown poorest in Sc, and the site of Sc to that of Se by 0.46 eV where it is poorest in Se. None of the compounds of Mg that were calculated would form first in that growth, so the heat at saturation is the same. The higher the heat at saturation, the less dissolves.", "With the Mg on Sc, relaxing moves the nearest atoms: 6 Se by 0.04 Å inwards. The Mg stays on the site, and as nearest neighbours has 6 Se at 2.69 Å. By the cell's stress and the host's bulk modulus, each atom of Mg would swell the crystal by 1.0 Å³, or 5% of a mean atom's volume. This state has no moments, and no run started with one on the solute.", "On Se the Mg would change the volume by +6.1 Å³, and has 6 Sc at 2.81 Å.", "Its binding energy with a vacancy of Sc at 3.86 Å is −0.02 eV, which is too little to tell from none. There the Mg, which is on Sc, moves 0.10 Å towards the empty site. That is counted from the solute and the vacancy in cells of their own, with every cell corrected for its strain. A lone vacancy takes −0.07 eV on Sc and 0.75 eV on Se, in the growth for which the heat of solution is given.", "With a vacancy of Se at 2.73 Å, the Mg moves over half way into the empty site, and the cell lies 0.48 eV under the two apart. That can part into other defects than those two, so it isn't counted as a binding, though it may be bound.", "No site between the atoms was calculated. Each cell was relaxed again after the Mg, or a lone vacancy's neighbour, had been pushed 0.3 Å off its place, so that no symmetry could hold it. That gained no more than 0.02 eV. A lower form may still have been missed. Zero-point motion and the entropy of vibrations are left out.", "The remaining notes are on the crystal's structure and ground state.", "The crystal lies 33 meV per atom above another structure of this formula, one built by analogy with a form of ScTe, in space group P6_3/mmc."]}, "run_times": {"this_property": ["Choice of a supercell: 4 s on 16 vCPUs (AMD EPYC).", "r²SCAN single point (2 atoms, 15×15×15 k-mesh): 7 s on 4 vCPUs (AMD EPYC).", "r²SCAN single point, 2 runs (2 atoms, 15×15×15 k-mesh): 6 to 7 s each on 4 vCPUs (AMD EPYC).", "r²SCAN single point, 14 runs: from 14 s (53 atoms, 16 k-points, spin-polarised) to 3.7 min (54 atoms, 5×5×5 k-mesh) on 16 vCPUs (AMD EPYC), summing to 13 min.", "r²SCAN relaxation in a fixed cell, 19 runs (16 k-points): from 8 s (54 atoms, 4 steps) to 90 s (54 atoms, 6 steps) on 16 vCPUs (AMD EPYC), summing to 14 min.", "Together these used 7.1 vCPU-hours.", "Its runs, timed or not, include those on the perfect crystal, but not any shared ones behind its elements' energies and its competing phases."]}}